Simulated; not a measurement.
{"formula": "Cs3Ce2PuTe6", "space_group": "C2/m", "property": "Bader charges", "method": {"name": "r²SCAN+rVV10, with Bader's analysis of the density", "program": "our DFT code", "known_error": "In our tests on over 100 crystals, our DFT code's and VASP's mean charges of an element differed by 0.01 e in the median, and by about 0.3 e at most, in perchlorates, where our DFT code's match a calculation with all the electrons."}, "notes": ["A Bader charge is not an oxidation state: in a salt it's usually smaller, and in an alloy it also counts how the atoms share the space.", "Our own script averages the atoms' charges, and gives any maximum of the density on a bond between two like atoms of a non-metal or metalloid to those atoms.", "The values leave out spin–orbit coupling.", "The remaining notes are on the crystal's structure and ground state.", "r²SCAN leaves the 4f electron of trivalent Ce at the Fermi level, which can make an insulator a metal. A partly filled 4f shell has several states in r²SCAN, and a calculation can end in one that is up to 0.1 eV per atom above the lowest.", "A partly filled 5f shell has several states in r²SCAN, and a calculation can end in one that is up to 0.1 eV per atom above the lowest, with another gap and another ranking of the magnetic orders.", "Beside the open 4f shell of trivalent Ce, Eu or Yb, the gap in r²SCAN+rVV10 usually opens at the 4f levels, and was 4 to 8 times too narrow in our tests on five oxides.", "r²SCAN+rVV10 can choose the wrong magnetic order, or give one to a crystal that really has none."], "caution": "The crystal's structure or ground state is in some doubt; see the notes after the results.", "values": {"mean_charges_e": {"Cs": 0.76, "Ce": 1.72, "Pu": 1.64, "Te": -1.23}, "mean_basin_volumes_Å3": {"Cs": 40.9, "Ce": 23.2, "Pu": 23.9, "Te": 51.0}}, "structure": {"cell": {"a": 8.1, "b": 13.986, "c": 9.234, "beta": 106.99}, "sites": [["Cs", "2a", 0, 0, 0], ["Cs", "4g", 0, 0.3316, 0], ["Ce", "4h", 0, 0.1664, 0.5], ["Pu", "2d", 0, 0.5, 0.5], ["Te", "4i", 0.2358, 0, 0.6963], ["Te", "8j", 0.2299, 0.3354, 0.6951]], "relaxed_in": "r²SCAN+rVV10", "starting_structure": "a calculated one from the Alexandria database"}, "ground_state": {"method": "r²SCAN+rVV10", "program": "our DFT code", "energy_above_hull_meV_per_atom": 0, "magnetic_order": "ferromagnetic", "kind_of_order_is_decided_in_this_method": false}, "notes_on_the_results": {"notes": ["The remaining notes are on the crystal's structure and ground state.", "The ground state's moments on plutonium are the spins alone, without the orbital moments that spin–orbit coupling brings. The real moments on plutonium, and their order, may be quite different, or they may vanish.", "The magnetic order is undecided, since the lowest states are too close to rank with confidence.", "The magnetic order is in doubt, since the runs that ranked the orders may have filled the orbitals differently."]}, "run_times": {"this_property": ["Our DFT code, r²SCAN+rVV10 relaxation, with its SCF unconverged, 8 runs (spin-polarised): from 6.3 min (12 atoms, 100 k-points) to 27 min (24 atoms, 48 k-points) on 16 vCPUs, summing to 1.9 h.", "Our DFT code, r²SCAN+rVV10 relaxation, 9 runs (spin-polarised): from 13 min (12 atoms, 100 k-points, 4 steps) to 71 min (24 atoms, 24 k-points, 5 steps) on 32 vCPUs (Intel Xeon), summing to 6.4 h.", "Our DFT code, r²SCAN+rVV10 relaxation, 3 runs (12 atoms, spin-polarised): from 3.4 min (36 k-points, 4 steps) to 6.5 min (100 k-points, 5 steps) on 16 vCPUs (Intel Xeon), summing to 14 min.", "Our DFT code, r²SCAN+rVV10 single point, 18 runs (spin-polarised, light settings): from 98 s (12 atoms, 45 k-points) to 27 min (24 atoms, 32 k-points) on 16 vCPUs, summing to 2.9 h.", "Our DFT code, r²SCAN+rVV10 single point, 2 runs (24 atoms, 48 k-points, spin-polarised): 29 min each on 32 vCPUs (Intel Xeon).", "Our DFT code, r²SCAN+rVV10 single point, with its SCF unconverged, 2 runs (24 atoms, spin-polarised): 6.0 min (32 k-points, light settings) and 22 min (48 k-points) on 16 vCPUs (Intel Xeon).", "Our DFT code, r²SCAN+rVV10 single point with Bader charges, with its SCF unconverged (24 atoms, 48 k-points, spin-polarised): 28 min on 16 vCPUs (Intel Xeon).", "Our DFT code, r²SCAN+rVV10 single point with Bader charges (24 atoms, 48 k-points, spin-polarised): 31 min on 32 vCPUs (Intel Xeon).", "Together these used 347 vCPU-hours."]}}